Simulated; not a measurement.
{"formula": "LaCu2Au", "space_group": "Cmcm", "property": "relaxed structure and formation energy", "method": {"name": "r²SCAN", "program": "our DFT code", "known_error": "On alloys and other crystals with few anions or none in our tests, it missed measured formation enthalpies by 0.05 eV per atom and volumes by 1.5% on average. Its competing phases and elements may have used any of our builds. Put on one zero, their energies agreed within 0.13 meV per atom in nine of ten, but about one magnetic run in fifty ended in another state."}, "notes": ["A learned potential took the relaxation's first steps, and DFT finished it. No distortion of lower symmetry was looked for, except any that an order of spins or orbitals brings, so the crystal may be unstable against one.", "The values with spin–orbit coupling rest on a further run, with no atom moved. All the others leave it out. In our tests on six compounds, our DFT code and VASP differed by 0.01 eV per atom on average in the coupling's effect on the formation energy.", "The hull is built from a list of measured and predicted phases of these elements, in the same method. Most of those were relaxed by a learned potential and then loosely by DFT, which in a few left the potential's cell as it was.", "In our tests the cohesive energies of 22 transition metals missed by 0.4 eV per atom on average, and a compound carries its elements' errors in proportion.", "The states at the Fermi level are averaged over about 0.1 eV.", "The formation energy is relative to double hcp La, fcc Cu and fcc Au.", "Our list of phases has no other structure of this formula, so none was compared."], "structure": {"cell": {"a": 4.505, "b": 10.323, "c": 6.633}, "sites": [["La", "4c", 0, 0.0974, 0.25], ["Cu", "8f", 0, 0.387, 0.0656], ["Au", "4c", 0, 0.8014, 0.25]], "relaxed_in": "r²SCAN", "before_relaxation": {"source": "a calculated one from the Alexandria database", "space_group": "Cmcm", "cell": {"a": 4.562, "b": 10.376, "c": 6.657}, "sites": [["La", "4c", 0, 0.097, 0.25], ["Cu", "8f", 0, 0.3859, 0.0638], ["Au", "4c", 0, 0.8001, 0.25]]}}, "values": {"formation_energy_eV_per_atom": -0.395, "energy_above_hull_meV_per_atom": 63, "cohesive_energy_eV_per_atom": 4.18, "band_gap_eV": 0.0, "states_at_fermi_level_per_eV_per_atom": 0.49, "unenhanced_sommerfeld_coefficient_mJ_per_K2_per_mol_of_atoms": 1.16, "density_g_per_cm3": 9.97, "volume_Å3_per_atom": 19.28, "magnetic_order": "none", "formation_energy_with_spin_orbit_eV_per_atom": -0.407, "band_gap_with_spin_orbit_eV": 0.0, "states_at_fermi_level_with_spin_orbit_per_eV_per_atom": 0.5, "dimensions_of_bonding": 3, "is_polar": false, "nearest_neighbours_Å": {"Cu–Cu": 2.45, "Cu–Au": 2.71, "La–Au": 3.06}, "neighbours": {"La": "5 Au (1 at 3.06, 2 at 3.08 and 2 at 3.48 Å), 10 Cu (4 at 3.08, 2 at 3.23 and 4 at 3.36 Å) and 2 La at 3.88 Å", "Cu": "2 Cu at 2.45 and 2.49 Å, 3 Au (2 at 2.71 and 1 at 2.86 Å) and 5 La (2 at 3.08, 1 at 3.23 and 2 at 3.36 Å)", "Au": "6 Cu (4 at 2.71 and 2 at 2.86 Å) and 5 La (1 at 3.06, 2 at 3.08 and 2 at 3.48 Å)"}, "lowest_mixture_of_other_formulas": [{"formula": "LaCu13", "space_group": "Fm-3c", "share_of_atoms": 0.538, "formation_energy_eV_per_atom": -0.077, "structure_is_from": "the Materials Project"}, {"formula": "La3Au4", "space_group": "R-3", "share_of_atoms": 0.269, "formation_energy_eV_per_atom": -0.904, "structure_is_by_analogy": true}, {"formula": "LaAu", "space_group": "Cmcm", "share_of_atoms": 0.192, "formation_energy_eV_per_atom": -0.9, "structure_is_from": "the Materials Project"}], "energy_above_that_mixture_meV_per_atom": 63}, "notes_on_the_results": {"notes": ["No lower state came from starting with parallel or opposed spins."]}, "run_times": {"relaxation_and_ground_state": ["The learned potential PET-MAD, first guess at the structure, which DFT may not use (8 atoms): 13 s on 4 vCPUs (Intel Xeon).", "Our DFT code, r²SCAN single point, 7 runs (8 atoms): from 12 s (240 k-points, light settings) to 26 s (240 k-points, spin-polarised, light settings) on 4 vCPUs, summing to 2.1 min.", "Our DFT code, r²SCAN single point, 4 runs (16 atoms, 120 k-points, spin-polarised, light settings): 13 to 17 s each on 16 vCPUs (AMD EPYC), summing to 59 s.", "Our DFT code, r²SCAN relaxation, 2 runs (8 atoms, 5 steps): 9 s (240 k-points) and 14 s (576 k-points) on 16 vCPUs (AMD EPYC).", "Our DFT code, r²SCAN single point with band energies (8 atoms, 300 k-points, bands at 262 k-points): 9 s on 16 vCPUs (AMD EPYC).", "Our DFT code, r²SCAN single point with density of states (8 atoms, 144 k-points, 1,152-point k-mesh for the density of states): 12 s on 16 vCPUs (AMD EPYC).", "Our DFT code, r²SCAN+SOC single point with density of states (8 atoms, 144 k-points, 1,152-point k-mesh for the density of states): 28 s on 16 vCPUs (AMD EPYC).", "Together these used 44 vCPU-minutes."]}}